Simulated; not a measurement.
{"formula": "Ir2CuSi", "space_group": "Fm-3m", "property": "Mössbauer parameters", "of": {"nucleus": "193Ir"}, "method": {"name": "r²SCAN", "program": "dft", "known_error": "In our tests its isomer shifts missed 7 measured ones by 0.12 mm/s on average, of a range of 2.5, but none was in an alloy."}, "notes": ["The parameters are for atoms at rest. They are calculated with harder PAW data than usual. Velocities are for the γ ray of 73 keV.", "The isomer shift is against Ir metal, from the density at the nucleus by a straight line that is fitted to the measured shifts of 7 sites. So few sites make the known error itself unsure, and five of them are complex ions, which we calculated in salts of our own choice.", "The values leave out spin–orbit coupling."], "structure": {"cell": {"a": 5.88}, "sites": [["Ir", "8c", 0.25, 0.25, 0.25], ["Cu", "4a", 0, 0, 0], ["Si", "4b", 0.5, 0.5, 0.5]], "relaxed_in": "r²SCAN", "starting_structure": "a calculated one from the Alexandria database"}, "values": {"sites": {"Ir": {"isomer_shift_mm_per_s": -0.96, "quadrupole_splitting_mm_per_s": 0}}}, "ground_state": {"method": "r²SCAN", "program": "dft", "energy_above_hull_meV_per_atom": 67, "magnetic_order": "none"}, "notes_on_the_results": {"notes": ["By Löwdin's projections, Ir's d orbitals hold 8.20 electrons. These counts move charge from anions to cations, so they compare only between sites with like neighbours, and to about 0.03 electron."]}, "run_times": {"this_property": ["r²SCAN single point with electric field gradients, 2 runs (4 atoms, 800 eV cutoff): 27 s (20×20×20 k-mesh) and 53 s (27×27×27 k-mesh) on 4 vCPUs (AMD EPYC).", "r²SCAN single point (4 atoms, 16×16×16 k-mesh): 8 s on 4 vCPUs (AMD EPYC).", "Together these used 5.9 vCPU-minutes."]}}